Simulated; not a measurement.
{"formula": "HoPO4", "space_group": "I4_1/amd", "property": "electronic permittivity and Born charges", "method": {"name": "HSE06 perturbation theory, with the ions held, on the structure from r²SCAN", "program": "our DFT code", "known_error": "In our tests of HSE06 on 19 crystals without moments, the electronic permittivity was typically 2% from the measured one, and at worst 35% too low, but no tested crystal had 4f in the core."}, "notes": ["The indices and the reflectance, at normal incidence, hold well below the gap and above the vibrations, and the polarisability is by Clausius and Mossotti's relation. A single permittivity is a mean over directions, and the single index and the reflectance follow from the mean electronic permittivity. The principal indices are listed lowest first, and the birefringence is their spread.", "Tensors have x along a and y in the plane of a and b, and a Born tensor is that of the atom at its site's listed position, with a row for each direction of the field.", "The structure's stability wasn't tested in HSE06.", "The remaining notes are on the crystal's structure and ground state.", "Ho is calculated as trivalent, with its 4f electrons held in the core, so their moment and levels are left out. Its PAW file is pslibrary's, regenerated with an added f projector that was set by agreement with VASP.", "The gap in r²SCAN is usually too narrow, but the 4f levels that are left out, above all Pr's and Tb's, can really lie inside a wide gap, and make the real one narrower still."], "caution": "The crystal's structure or ground state is in some doubt; see the notes after the results.", "values": {"electronic_permittivity": 3.03, "refractive_index": 1.74, "principal_refractive_indices": [1.709, 1.709, 1.803], "birefringence": 0.094, "reflectance_below_the_gap": 0.073, "electronic_polarisability_Å3_per_formula_unit": 6.8, "electronic_permittivity_tensor": [[2.92, 0, 0], [0, 2.92, 0], [0, 0, 3.25]], "born_charges_e": [{"site": "Ho", "mean": 3.92, "tensor": [[3.8, 0, 0], [0, 3.8, 0], [0, 0, 4.17]]}, {"site": "P", "mean": 3.72, "tensor": [[3.4, 0, 0], [0, 3.4, 0], [0, 0, 4.36]]}, {"site": "O", "mean": -1.91, "tensor": [[-1.05, 0, 0], [0, -2.55, -0.53], [0, -0.49, -2.13]]}]}, "structure": {"origin_choice": 2, "cell": {"a": 6.862, "c": 5.993}, "sites": [["Ho", "4a", 0, 0.75, 0.125], ["P", "4b", 0, 0.25, 0.375], ["O", "16h", 0, 0.0746, 0.2146]], "relaxed_in": "r²SCAN", "starting_structure": "a measured one from the Crystallography Open Database"}, "ground_state": {"method": "r²SCAN", "program": "our DFT code", "energy_above_hull_meV_per_atom": 0, "magnetic_order_without_4f_moments": "none"}, "notes_on_the_results": {"notes": ["The remaining notes are on the crystal's structure and ground state.", "Learned potentials relaxed some other structures of this formula and put them higher, and DFT didn't calculate them, so one may still be lower."]}, "run_times": {"this_property": ["Our DFT code, HSE06 single point (12 atoms, 3×3×3 k-mesh): 17 s on 16 vCPUs (AMD EPYC).", "Our DFT code, HSE06 DFPT permittivity and Born charges with their ground state (12 atoms, 3×3×3 k-mesh, 4×4×4 k-mesh for the field's response in a reduced basis, 8×8×8 k-mesh for the sum of the electric susceptibility, 3×3×3 k-mesh for the exact exchange in that response): 10 min on 16 vCPUs (AMD EPYC).", "Together these used 2.8 vCPU-hours."]}}